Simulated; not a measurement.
{"formula": "Li3LaP2", "space_group": "P-3m1", "property": "orbital make-up of the electronic states", "method": {"name": "r²SCAN, with Löwdin's projections of the states", "program": "our DFT code", "known_error": "In our tests on 61 crystals, our DFT code and VASP agreed within 0.05 eV on a centre and 1 point on a share nine times in ten, but another choice of orbitals often changes a share by 10 to 60% of itself, and typically moves a centre by 0.1 eV, or by 0.3 for an early metal's d and 0.7 for a metal's p."}, "notes": ["Our DFT code projects the states on free atoms' orbitals, made orthogonal by Löwdin's method, and our own script averages over energy, so counts and shares are approximate.", "A shell's centre is the mean energy of the middle 80% of its filled states, over all its element's atoms, and its marks are the means around their 10% and 90% points. Its count includes its share of the bonds, so a formally empty shell has one too.", "Energies are from the valence-band top, and states are counted down to −12 eV, or −17 for La 5d and P 3p. A shell may have gaps between its marks, so its centre is a mean and needn't be a level. Weight in a distant band can pull a mark far out, and the centre too.", "The shares of the highest filled and the lowest empty state are means over any states that are degenerate with them. Those within 0.3 eV can differ, since a flatter band nearby can outweigh that state.", "The rest of the states lies in shells that aren't named, such as most elements' outer s, or in no orbital, as between the atoms. Most metals' empty p shells aren't projected on, so their neighbours' counts and shares take in part of that weight.", "The d shell of La is wide enough to take in part of the neighbours' states, so its weight in the filled states can be too high.", "The f shell of La is empty in the free atom, so its count is mixed in from other states, and its weight in the filled states depends much on the projection."], "values": {"filled_shells": {"La 5d": {"electrons_per_atom": 2.0, "centre_eV": null, "lower_mark_eV": null, "upper_mark_eV": -0.9}, "La 4f": {"electrons_per_atom": 0.2, "centre_eV": -1.13, "lower_mark_eV": -4.1, "upper_mark_eV": -0.3}, "P 3p": {"electrons_per_atom": 4.4, "centre_eV": -1.68, "lower_mark_eV": -2.9, "upper_mark_eV": -0.7}}, "shares_within_0.3_eV_of_the_valence_band_top_percent": {"P 3p": 84, "La 4f": 8, "La 5d": 4, "the rest": 4}, "shares_within_0.3_eV_of_the_conduction_band_bottom_percent": {"La 5d": 76, "P 3p": 10, "La 4f": 2, "the rest": 12}, "shares_of_the_highest_filled_state_percent": {"P 3p": 83, "La 4f": 13, "the rest": 4}, "shares_of_the_lowest_empty_state_percent": {"La 5d": 83, "P 3p": 5, "the rest": 12}}, "structure": {"cell": {"a": 4.238, "c": 6.899}, "sites": [["Li", "1a", 0, 0, 0], ["Li", "2d", "1/3", "2/3", 0.1373], ["La", "1b", 0, 0, 0.5], ["P", "2d", "1/3", "2/3", 0.7624]], "relaxed_in": "r²SCAN", "starting_structure": "a calculated one from the Materials Project"}, "ground_state": {"method": "r²SCAN", "program": "our DFT code", "energy_above_hull_meV_per_atom": 0, "magnetic_order": "none"}, "notes_on_the_results": {"notes": ["Part of La 5d lies far down, among the s bands, which pull its lower mark down to −8.4 eV, and can pull its centre too, which comes out at −2.42 eV, so neither is given as a value.", "The remaining notes are on the crystal's structure and ground state.", "At its size, the gap in r²SCAN is typically 20 to 40% too narrow, by our tests, and can be under half the real one."]}, "run_times": {"this_property": ["Our DFT code, r²SCAN single point with density of states (6 atoms, 196 k-points, 1,800-point k-mesh for the density of states): 16 s on 4 vCPUs (Intel Xeon)."]}}